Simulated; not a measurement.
{"formula": "La3AlVS7", "space_group": "P6_3", "property": "orbital make-up of the electronic states", "method": {"name": "r²SCAN, with Löwdin's projections of the states", "program": "our DFT code", "known_error": "In our tests on 61 crystals, our DFT code and VASP agreed within 0.05 eV on a centre and 1 point on a share nine times in ten, but another choice of orbitals often changes a share by 10 to 60% of itself, and typically moves a centre by 0.1 eV, or by 0.3 for an early metal's d and 0.7 for a metal's p."}, "notes": ["Our DFT code projects the states on free atoms' orbitals, made orthogonal by Löwdin's method, and our own script averages over energy, so counts and shares are approximate.", "A shell's centre is the mean energy of the middle 80% of its filled states, over all its element's atoms, and its marks are the means around their 10% and 90% points. Its count includes its share of the bonds, so a formally empty shell has one too.", "The shares of the highest filled and the lowest empty state are means over any states that are degenerate with them. Those within 0.3 eV can differ, since a flatter band nearby can outweigh that state.", "The rest of the states lies in shells that aren't named, such as most elements' outer s, or in no orbital, as between the atoms. Most metals' empty p shells aren't projected on, so their neighbours' counts and shares take in part of that weight.", "The d shell of La is wide enough to take in part of the neighbours' states, so its weight in the filled states can be too high.", "The f shell of La is empty in the free atom, so its count is mixed in from other states, and its weight in the filled states depends much on the projection.", "r²SCAN puts the empty f levels of La too low, so their share of the lowest empty states can be too high.", "The remaining notes are on the crystal's structure and ground state.", "r²SCAN can choose the wrong magnetic order, or give one to a crystal that really has none."], "caution": "The crystal's structure or ground state is in some doubt; see the notes after the results.", "structure": {"cell": {"a": 10.169, "c": 6.151}, "sites": [["La", "6c", 0.1444, 0.3754, 0], ["Al", "2b", "1/3", "2/3", 0.4223], ["V", "2a", 0, 0, 0.3134], ["S", "2b", "1/3", "2/3", 0.7834], ["S", "6c", 0.0896, 0.2273, 0.5657], ["S", "6c", 0.1006, 0.5795, 0.2786]], "relaxed_in": "r²SCAN", "starting_structure": "a calculated one from the Materials Project"}, "values": {"filled_shells": {"La 5d": {"electrons_per_atom": 1.7, "centre_eV": null, "lower_mark_eV": null, "upper_mark_eV": -2.1}, "La 4f": {"electrons_per_atom": 0.2, "centre_eV": -2.5, "lower_mark_eV": -4.0, "upper_mark_eV": -1.0}, "Al 3p": {"electrons_per_atom": 1.6, "centre_eV": null, "lower_mark_eV": null, "upper_mark_eV": -3.0}, "V 3d": {"electrons_per_atom": 3.8, "centre_eV": -1.29, "lower_mark_eV": -4.4, "upper_mark_eV": -0.2}, "S 3p": {"electrons_per_atom": 4.7, "centre_eV": -3.15, "lower_mark_eV": -4.8, "upper_mark_eV": -1.9}}, "shares_within_0.3_eV_of_the_valence_band_top_percent": {"V 3d": 77, "S 3p": 15, "La 5d": 4, "La 4f": 2, "the rest": 2}, "shares_within_0.3_eV_of_the_conduction_band_bottom_percent": {"La 5d": 48, "V 3d": 23, "La 4f": 18, "S 3p": 4, "Al 3p": 1, "the rest": 8}, "shares_of_the_highest_filled_state_percent": {"V 3d": 75, "S 3p": 19, "La 5d": 4, "La 4f": 2, "the rest": 1}, "shares_of_the_lowest_empty_state_percent": {"La 5d": 49, "V 3d": 22, "La 4f": 15, "S 3p": 5, "the rest": 9}}, "ground_state": {"method": "r²SCAN", "program": "our DFT code", "energy_above_hull_meV_per_atom": 0, "magnetic_order": "antiferromagnetic"}, "notes_on_the_results": {"notes": ["Part of La 5d lies far down, among the s bands, which pull its lower mark down to −12.4 eV, and can pull its centre too, which comes out at −4.40 eV, so neither is given as a value.", "Part of Al 3p lies far down, among the s bands, which pull its lower mark down to −12.8 eV, and can pull its centre too, which comes out at −7.07 eV, so neither is given as a value.", "Energies are from the valence-band top, and states are counted down to −12 eV, or −17 for La 5d, Al 3p, V 3d and S 3p. A shell may have gaps between its marks, so its centre is a mean and needn't be a level. Weight in a distant band can pull a mark far out, and the centre too.", "The remaining notes are on the crystal's structure and ground state.", "Without a U, the gap in r²SCAN of a compound with moments on an open d shell can be several times too narrow."]}, "run_times": {"this_property": ["Our DFT code, r²SCAN single point with density of states (24 atoms, 36 k-points, 441-point k-mesh for the density of states, spin-polarised): 2.3 min on 16 vCPUs (AMD EPYC)."]}}